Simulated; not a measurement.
{"formula": "YRhIrGe2", "space_group": "I-4m2", "property": "optical response and colour of a metal", "method": {"name": "r²SCAN", "program": "dft", "known_error": "In our tests on 21 metals, its reflectance near 633 nm missed the measured one by 4 percentage points in the median, but by 19 to 28 in copper, TiN and AuAl₂, and in an earlier test by 38 in VN."}, "notes": ["The spectrum is that of independent particles, without local fields or spin–orbit coupling. The free electrons' damping isn't calculated, but taken as 0.1 eV. The transitions between bands are smeared by 0.1 eV, and their lifetimes, which would smooth peaks and dips, are left out.", "A reflectance is a flat surface's at normal incidence, and the colour is that of its mirror reflection in daylight. They and ε are means over polarisations. The film is free-standing and has that mean ε, and the sunlight is AM1.5G. The sphere is far smaller than the wavelength, and a value for a range is a mean over photon energy.", "The lowest plasmon is taken as the first energy at which ε₁ rises through zero with an ε₂ under 2, or under 5 if that zero is sharp. The strongest peak of energy loss can lie far higher. Over 8 eV ε₁ often grazes zero, so the plasmon can be many eV wide, and another zero could have counted. Its energy hasn't been tested against measurement."], "structure": {"cell": {"a": 4.12, "c": 10.286}, "sites": [["Y", "2a", 0, 0, 0], ["Rh", "2c", 0, 0.5, 0.25], ["Ir", "2d", 0, 0.5, 0.75], ["Ge", "4e", 0, 0, 0.3783]], "relaxed_in": "r²SCAN", "starting_structure": "a calculated one from the Alexandria database"}, "values": {"unscreened_plasma_energy_of_free_electrons_eV": 4.26, "least_unscreened_plasma_energy_over_polarisations_eV": 3.51, "polarisation_of_plasmon_and_onset": "along c", "lowest_plasmon_eV": 15.36, "interband_onset_eV": null, "reflectance_percent": {"450 nm": 43, "550 nm": 46, "633 nm": 51, "650 nm": 51}, "permittivity_at_633_nm": {"ε1": 2.0, "ε2": 16}, "interband_ε2": {"0.5 eV": 34, "0.75 eV": 34, "1 eV": 25, "1.25 eV": 22, "1.5 eV": 18, "2 eV": 15, "3 eV": 11, "5 eV": 8.5}, "colour_CIELAB": {"L*": 74, "a*": 2, "b*": 4, "C*": 4}, "sunlight_absorbed_by_an_opaque_piece_percent": 46, "daylight_through_a_10_nm_film_percent": 30, "width_of_hyperbolic_range_eV": 0.0, "absorption_of_a_small_sphere_in_water_um2_per_um3": {"400 to 700 nm": 18, "700 to 1350 nm": 5.5}, "mean_interband_ε2_from_800_to_2500_nm": 27}, "ground_state": {"method": "r²SCAN", "program": "dft", "energy_above_hull_meV_per_atom": 3, "magnetic_order": "none"}, "notes_on_the_results": {"notes": ["The free electrons' plasma energy is 4.26 eV (3.5 across c and 5.4 along c). The plasmon is given for light polarised along c, where the crystal conducts best. That polarisation's ε₁ first rises through zero at 2.42 eV, but with an ε₂ of 7.5 that is too damped to count as a plasmon. The lowest zero that is sharp, or has little loss, is the plasmon at 15.36 eV.", "Up to 8 eV, the mean ε₂ of the transitions between bands has a local peak of 35 at 0.6 eV. For light polarised along c, the ε₂ of the transitions between bands is already over 1 at 0.3 eV, the lowest energy that is looked at, so no onset is given. A clear window, in which it stays under 1 just above the plasmon, is looked for only where the plasmon lies under 5 eV.", "At 633 nm, by axis, ε is 5.3 + 19i across c and −4.5 + 9.7i along c. Depending on the polarisation, it reflects 49% across c and 54% along c, a contrast of 5 points.", "The absorption of a small sphere of it in water has no strong, clear peak between 0.5 and 5 eV, but rises to 51 μm² per μm³ by 5 eV. The sphere's plasmon needs ε₁ near −3.5 and a small ε₂.", "From 0.65 eV to 2.41 eV, ε₁ is negative for one polarisation and positive for another, and that is the widest of several such stretches. But to count as hyperbolic it has to be larger in size than ε₂ in both, and no such range is 0.05 eV wide. Within that stretch it comes nearest at 0.96 eV, where ε is 16 + 22i across c and −48 + 39i along c."]}, "run_times": {"this_property": ["r²SCAN single point with independent-particle optics (5 atoms, 864 k-points, 79 bands, k·p interpolation between the k-points): 57 s on 4 vCPUs (AMD EPYC)."]}}